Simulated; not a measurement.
{"series": "Core levels after adsorption of HNMe2 on hydroxylated crystalline oxides", "what_changes": "the oxide", "about": "These values are gathered from the members' own records, and the series may have further members that aren't given here. A pair of members is compared in the methods that have both. The methods disagree on it if two put it in opposite orders, each by more than any stated margin, and it's otherwise too close to tell if one is within that margin. Signs are counted likewise. A percentage is null where the mean size is within the margin. Agreement between methods doesn't show that they're right.", "quantities": [{"quantity": "N 1s binding energy from the clean face's vacuum level, in eV", "methods_and_checks": ["Plane-wave PAW DFT in VASP 6.6.1, as the difference of total energies with and without a core hole, corrected on a surface for the hole's periodic images. Each functional takes the same structure, which r²SCAN+rVV10 in our DFT code relaxed, mostly from a learned potential's proposal. Each element's binding energies are tied to one measured line, so the functionals' agreement on their size shows little, and it's their changes between members that test them. The runs have a frozen core, and on our test molecules r²SCAN's 2p shifts of Al, Si, P and S were on average 6 to 7% larger than all-electron PySCF's, by up to 0.6 eV, and some metals' were off by as large a share or more. A small shift whose initial- and final-state parts nearly cancel can be off by a larger one. A member with unlike atoms of an element gives the sort that its note names. Unless the quantity names an element, that atom can be of another element from one member to the next, as the one that binds comes first. Outside metals each face has its own zero, its vacuum level, so a change of binding energy between faces includes that of their potentials, and spectra wouldn't show it as it stands. Members can differ in their site and coverage, and their own records have the known errors."], "members": [{"member": "α-cristobalite SiO₂(101) with 4.9 single silanols per nm²", "note": "1s of N in HNMe2 (which has no bond to the surface), bonded to H and 2 C; its sort is unchecked against measurements", "r²SCAN": 405.21, "HSE06": 405.25, "PBEsol": 405.29}, {"member": "hydroxylated anatase TiO₂(001), with 4.7 terminal OH per nm²", "note": "1s of N in HNMe2, bonded to H and 2 C, and to Ti of the surface", "r²SCAN": 405.45, "HSE06": 405.59, "PBEsol": 405.49}, {"member": "hydroxylated wurtzite ZnO(0001), with 5.6 bridging OH per nm²", "note": "1s of N in HNMe2, bonded to H and 2 C, and to Zn of the surface; its own record has a doubt", "r²SCAN": 403.34, "HSE06": 403.42, "PBEsol": 403.37}, {"member": "hydroxylated monoclinic ZrO₂(-111), with 4.5 bridging OH per nm²", "note": "1s of N in HNMe2, bonded to H and 2 C, and to Zr of the surface; its sort is unchecked against measurements", "r²SCAN": 404.61, "HSE06": 404.69, "PBEsol": 404.66}, {"member": "hydroxylated monoclinic HfO₂(-111), with 2.3 terminal OH and 2.3 bridging OH per nm²", "note": "1s of N in HNMe2, bonded to H and 2 C, and to Hf of the surface; its sort is unchecked against measurements", "r²SCAN": 404.56, "HSE06": 404.65, "PBEsol": 404.62}], "agreement": {"margin": 0.1, "all methods": {"on_each_member's_sign": {"agree": 5, "disagree": 0}, "on_each_pair's_order": {"agree": 9, "disagree": 0, "too_close_to_tell": 1}}, "HSE06 against r²SCAN": {"on_each_member's_sign": {"agree": 5, "disagree": 0}, "on_each_pair's_order": {"agree": 9, "disagree": 0, "too_close_to_tell": 1}, "mean_difference": 0.086, "mean_absolute_difference_as_percent_of_the_mean_size": 0.0, "mean_absolute_difference_in_changes_between_members_as_percent_of_their_mean_size": 4.3}, "PBEsol against r²SCAN": {"on_each_member's_sign": {"agree": 5, "disagree": 0}, "on_each_pair's_order": {"agree": 9, "disagree": 0, "too_close_to_tell": 1}, "mean_difference": 0.052, "mean_absolute_difference_as_percent_of_the_mean_size": 0.0, "mean_absolute_difference_in_changes_between_members_as_percent_of_their_mean_size": 2.5}}}, {"quantity": "shift from free HNMe2's N bonded to H and 2 C, in eV", "methods_and_checks": ["Plane-wave PAW DFT in VASP 6.6.1, as the difference of total energies with and without a core hole, corrected on a surface for the hole's periodic images. Each functional takes the same structure, which r²SCAN+rVV10 in our DFT code relaxed, mostly from a learned potential's proposal. Each element's binding energies are tied to one measured line, so the functionals' agreement on their size shows little, and it's their changes between members that test them. The runs have a frozen core, and on our test molecules r²SCAN's 2p shifts of Al, Si, P and S were on average 6 to 7% larger than all-electron PySCF's, by up to 0.6 eV, and some metals' were off by as large a share or more. A small shift whose initial- and final-state parts nearly cancel can be off by a larger one. A member with unlike atoms of an element gives the sort that its note names. Unless the quantity names an element, that atom can be of another element from one member to the next, as the one that binds comes first. Outside metals each face has its own zero, its vacuum level, so a change of binding energy between faces includes that of their potentials, and spectra wouldn't show it as it stands. Members can differ in their site and coverage, and their own records have the known errors."], "members": [{"member": "α-cristobalite SiO₂(101) with 4.9 single silanols per nm²", "note": "1s of N in HNMe2 (which has no bond to the surface), bonded to H and 2 C; counted from free HNMe2's N bonded to H and 2 C; its sort is unchecked against measurements", "r²SCAN": 0.35, "HSE06": 0.37, "PBEsol": 0.33}, {"member": "hydroxylated anatase TiO₂(001), with 4.7 terminal OH per nm²", "note": "1s of N in HNMe2, bonded to H and 2 C, and to Ti of the surface; counted from free HNMe2's N bonded to H and 2 C", "r²SCAN": 0.59, "HSE06": 0.71, "PBEsol": 0.52}, {"member": "hydroxylated wurtzite ZnO(0001), with 5.6 bridging OH per nm²", "note": "1s of N in HNMe2, bonded to H and 2 C, and to Zn of the surface; counted from free HNMe2's N bonded to H and 2 C; its own record has a doubt", "r²SCAN": -1.52, "HSE06": -1.46, "PBEsol": -1.59}, {"member": "hydroxylated monoclinic ZrO₂(-111), with 4.5 bridging OH per nm²", "note": "1s of N in HNMe2, bonded to H and 2 C, and to Zr of the surface; counted from free HNMe2's N bonded to H and 2 C; its sort is unchecked against measurements", "r²SCAN": -0.25, "HSE06": -0.19, "PBEsol": -0.3}, {"member": "hydroxylated monoclinic HfO₂(-111), with 2.3 terminal OH and 2.3 bridging OH per nm²", "note": "1s of N in HNMe2, bonded to H and 2 C, and to Hf of the surface; counted from free HNMe2's N bonded to H and 2 C; its sort is unchecked against measurements", "r²SCAN": -0.3, "HSE06": -0.22, "PBEsol": -0.35}], "agreement": {"margin": 0.1, "all methods": {"on_each_member's_sign": {"agree": 5, "disagree": 0}, "on_each_pair's_order": {"agree": 9, "disagree": 0, "too_close_to_tell": 1}}, "HSE06 against r²SCAN": {"on_each_member's_sign": {"agree": 5, "disagree": 0}, "on_each_pair's_order": {"agree": 9, "disagree": 0, "too_close_to_tell": 1}, "mean_difference": 0.068, "mean_absolute_difference_as_percent_of_the_mean_size": 11.3, "mean_absolute_difference_in_changes_between_members_as_percent_of_their_mean_size": 4.5}, "PBEsol against r²SCAN": {"on_each_member's_sign": {"agree": 5, "disagree": 0}, "on_each_pair's_order": {"agree": 9, "disagree": 0, "too_close_to_tell": 1}, "mean_difference": -0.052, "mean_absolute_difference_as_percent_of_the_mean_size": 8.6, "mean_absolute_difference_in_changes_between_members_as_percent_of_their_mean_size": 2.5}}}, {"quantity": "C 1s binding energy from the clean face's vacuum level, in eV", "methods_and_checks": ["Plane-wave PAW DFT in VASP 6.6.1, as the difference of total energies with and without a core hole, corrected on a surface for the hole's periodic images. Each functional takes the same structure, which r²SCAN+rVV10 in our DFT code relaxed, mostly from a learned potential's proposal. Each element's binding energies are tied to one measured line, so the functionals' agreement on their size shows little, and it's their changes between members that test them. The runs have a frozen core, and on our test molecules r²SCAN's 2p shifts of Al, Si, P and S were on average 6 to 7% larger than all-electron PySCF's, by up to 0.6 eV, and some metals' were off by as large a share or more. A small shift whose initial- and final-state parts nearly cancel can be off by a larger one. A member with unlike atoms of an element gives the sort that its note names. Unless the quantity names an element, that atom can be of another element from one member to the next, as the one that binds comes first. Outside metals each face has its own zero, its vacuum level, so a change of binding energy between faces includes that of their potentials, and spectra wouldn't show it as it stands. Members can differ in their site and coverage, and their own records have the known errors."], "members": [{"member": "α-cristobalite SiO₂(101) with 4.9 single silanols per nm²", "note": "1s of C in HNMe2 (which has no bond to the surface), bonded to 3 H and N; its sort is unchecked against measurements", "r²SCAN": 291.32, "HSE06": 291.34, "PBEsol": 291.28}, {"member": "hydroxylated anatase TiO₂(001), with 4.7 terminal OH per nm²", "note": "1s of C in HNMe2, bonded to 3 H and N", "r²SCAN": 291.22, "HSE06": 291.29, "PBEsol": 291.14}, {"member": "hydroxylated wurtzite ZnO(0001), with 5.6 bridging OH per nm²", "note": "1s of C in HNMe2, bonded to 3 H and N; its own record has a doubt", "r²SCAN": 289.77, "HSE06": 289.86, "PBEsol": 289.63}, {"member": "hydroxylated monoclinic ZrO₂(-111), with 4.5 bridging OH per nm²", "note": "1s of C in HNMe2, bonded to 3 H and N; its sort is unchecked against measurements", "r²SCAN": 290.64, "HSE06": 290.68, "PBEsol": 290.57}, {"member": "hydroxylated monoclinic HfO₂(-111), with 2.3 terminal OH and 2.3 bridging OH per nm²", "note": "1s of C in HNMe2, bonded to 3 H and N; its sort is unchecked against measurements", "r²SCAN": 290.61, "HSE06": 290.66, "PBEsol": 290.55}], "agreement": {"margin": 0.1, "all methods": {"on_each_member's_sign": {"agree": 5, "disagree": 0}, "on_each_pair's_order": {"agree": 8, "disagree": 0, "too_close_to_tell": 2}}, "HSE06 against r²SCAN": {"on_each_member's_sign": {"agree": 5, "disagree": 0}, "on_each_pair's_order": {"agree": 8, "disagree": 0, "too_close_to_tell": 2}, "mean_difference": 0.054, "mean_absolute_difference_as_percent_of_the_mean_size": 0.0, "mean_absolute_difference_in_changes_between_members_as_percent_of_their_mean_size": 4.6}, "PBEsol against r²SCAN": {"on_each_member's_sign": {"agree": 5, "disagree": 0}, "on_each_pair's_order": {"agree": 8, "disagree": 0, "too_close_to_tell": 2}, "mean_difference": -0.078, "mean_absolute_difference_as_percent_of_the_mean_size": 0.0, "mean_absolute_difference_in_changes_between_members_as_percent_of_their_mean_size": 5.9}}}, {"quantity": "shift from free HNMe2's C bonded to 3 H and N, in eV", "methods_and_checks": ["Plane-wave PAW DFT in VASP 6.6.1, as the difference of total energies with and without a core hole, corrected on a surface for the hole's periodic images. Each functional takes the same structure, which r²SCAN+rVV10 in our DFT code relaxed, mostly from a learned potential's proposal. Each element's binding energies are tied to one measured line, so the functionals' agreement on their size shows little, and it's their changes between members that test them. The runs have a frozen core, and on our test molecules r²SCAN's 2p shifts of Al, Si, P and S were on average 6 to 7% larger than all-electron PySCF's, by up to 0.6 eV, and some metals' were off by as large a share or more. A small shift whose initial- and final-state parts nearly cancel can be off by a larger one. A member with unlike atoms of an element gives the sort that its note names. Unless the quantity names an element, that atom can be of another element from one member to the next, as the one that binds comes first. Outside metals each face has its own zero, its vacuum level, so a change of binding energy between faces includes that of their potentials, and spectra wouldn't show it as it stands. Members can differ in their site and coverage, and their own records have the known errors."], "members": [{"member": "α-cristobalite SiO₂(101) with 4.9 single silanols per nm²", "note": "1s of C in HNMe2 (which has no bond to the surface), bonded to 3 H and N; counted from free HNMe2's C bonded to 3 H and N; its sort is unchecked against measurements", "r²SCAN": -0.08, "HSE06": -0.08, "PBEsol": -0.13}, {"member": "hydroxylated anatase TiO₂(001), with 4.7 terminal OH per nm²", "note": "1s of C in HNMe2, bonded to 3 H and N; counted from free HNMe2's C bonded to 3 H and N", "r²SCAN": -0.18, "HSE06": -0.13, "PBEsol": -0.27}, {"member": "hydroxylated wurtzite ZnO(0001), with 5.6 bridging OH per nm²", "note": "1s of C in HNMe2, bonded to 3 H and N; counted from free HNMe2's C bonded to 3 H and N; its own record has a doubt", "r²SCAN": -1.63, "HSE06": -1.56, "PBEsol": -1.78}, {"member": "hydroxylated monoclinic ZrO₂(-111), with 4.5 bridging OH per nm²", "note": "1s of C in HNMe2, bonded to 3 H and N; counted from free HNMe2's C bonded to 3 H and N; its sort is unchecked against measurements", "r²SCAN": -0.76, "HSE06": -0.74, "PBEsol": -0.84}, {"member": "hydroxylated monoclinic HfO₂(-111), with 2.3 terminal OH and 2.3 bridging OH per nm²", "note": "1s of C in HNMe2, bonded to 3 H and N; counted from free HNMe2's C bonded to 3 H and N; its sort is unchecked against measurements", "r²SCAN": -0.79, "HSE06": -0.76, "PBEsol": -0.85}], "agreement": {"margin": 0.1, "all methods": {"on_each_member's_sign": {"agree": 4, "disagree": 0, "too_close_to_tell": 1}, "on_each_pair's_order": {"agree": 8, "disagree": 0, "too_close_to_tell": 2}}, "HSE06 against r²SCAN": {"on_each_member's_sign": {"agree": 4, "disagree": 0, "too_close_to_tell": 1}, "on_each_pair's_order": {"agree": 8, "disagree": 0, "too_close_to_tell": 2}, "mean_difference": 0.034, "mean_absolute_difference_as_percent_of_the_mean_size": 4.9, "mean_absolute_difference_in_changes_between_members_as_percent_of_their_mean_size": 4.6}, "PBEsol against r²SCAN": {"on_each_member's_sign": {"agree": 4, "disagree": 0, "too_close_to_tell": 1}, "on_each_pair's_order": {"agree": 8, "disagree": 0, "too_close_to_tell": 2}, "mean_difference": -0.086, "mean_absolute_difference_as_percent_of_the_mean_size": 12.5, "mean_absolute_difference_in_changes_between_members_as_percent_of_their_mean_size": 6.2}}}, {"quantity": "shift from the substrate's own line, of a surface atom that the species has changed, in eV", "methods_and_checks": ["Plane-wave PAW DFT in VASP 6.6.1, as the difference of total energies with and without a core hole, corrected on a surface for the hole's periodic images. Each functional takes the same structure, which r²SCAN+rVV10 in our DFT code relaxed, mostly from a learned potential's proposal. Each element's binding energies are tied to one measured line, so the functionals' agreement on their size shows little, and it's their changes between members that test them. The runs have a frozen core, and on our test molecules r²SCAN's 2p shifts of Al, Si, P and S were on average 6 to 7% larger than all-electron PySCF's, by up to 0.6 eV, and some metals' were off by as large a share or more. A small shift whose initial- and final-state parts nearly cancel can be off by a larger one. A member with unlike atoms of an element gives the sort that its note names. Unless the quantity names an element, that atom can be of another element from one member to the next, as the one that binds comes first. Outside metals each face has its own zero, its vacuum level, so a change of binding energy between faces includes that of their potentials, and spectra wouldn't show it as it stands. Members can differ in their site and coverage, and their own records have the known errors."], "members": [{"member": "hydroxylated anatase TiO₂(001), with 4.7 terminal OH per nm²", "note": "2p3/2 of surface Ti bonded to 5 O, and to N of the species", "r²SCAN": -0.16, "HSE06": -0.23, "PBEsol": -0.12}, {"member": "hydroxylated wurtzite ZnO(0001), with 5.6 bridging OH per nm²", "note": "2p3/2 of surface Zn bonded to 3 O, and to N of the species; its own record has a doubt. Its polar slab has a field that, by a PBEsol test of one ending, lowers the top's lines against the substrate's own by roughly 0.2 eV, which can be most of a shift.", "r²SCAN": 0.21, "HSE06": 0.27, "PBEsol": 0.16}, {"member": "hydroxylated monoclinic ZrO₂(-111), with 4.5 bridging OH per nm²", "note": "3d5/2 of surface Zr bonded to 6 O, and to N of the species; its sort is unchecked against measurements", "r²SCAN": -0.27, "HSE06": -0.28, "PBEsol": -0.25}, {"member": "hydroxylated monoclinic HfO₂(-111), with 2.3 terminal OH and 2.3 bridging OH per nm²", "note": "4f7/2 of surface Hf bonded to 6 O, and to N of the species; its sort is unchecked against measurements", "r²SCAN": 0.13, "HSE06": 0.15, "PBEsol": 0.12}], "agreement": {"margin": 0.1, "all methods": {"on_each_member's_sign": {"agree": 4, "disagree": 0}, "on_each_pair's_order": {"agree": 4, "disagree": 0, "too_close_to_tell": 2}}, "HSE06 against r²SCAN": {"on_each_member's_sign": {"agree": 4, "disagree": 0}, "on_each_pair's_order": {"agree": 4, "disagree": 0, "too_close_to_tell": 2}, "mean_difference": 0.0, "mean_absolute_difference_as_percent_of_the_mean_size": 20.8, "mean_absolute_difference_in_changes_between_members_as_percent_of_their_mean_size": 24.3}, "PBEsol against r²SCAN": {"on_each_member's_sign": {"agree": 4, "disagree": 0}, "on_each_pair's_order": {"agree": 5, "disagree": 0, "too_close_to_tell": 1}, "mean_difference": 0.0, "mean_absolute_difference_as_percent_of_the_mean_size": 15.6, "mean_absolute_difference_in_changes_between_members_as_percent_of_their_mean_size": 17.3}}}]}